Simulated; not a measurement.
{"formula": "CaY2RhO6", "space_group": "P2_1/c", "property": "refractive index and optical absorption", "method": {"name": "r²SCAN by independent particles, moved to HSE06's gap, without excitons, local fields, phonons or spin–orbit coupling", "program": "dft", "known_error": "We have no test on magnets, and in our tests on 54 other crystals with direct gaps over 1.2 eV, it missed the refractive index measured below the gap by 3% on average."}, "notes": ["The onsets share the error of HSE06's gap. In our one test on a magnet of a 4d or 5d metal HSE06's gap was about 2 eV wider than the measured one, and in 44 magnetic insulators of 3d metals it missed by 0.7 eV on average.", "Coordinates of k are in the reciprocal axes of the conventional cell.", "The remaining notes are on the crystal's structure and ground state.", "r²SCAN can choose the wrong magnetic order, or give one to a crystal that really has none."], "caution": "Some of these results are doubtful; see the notes after them.", "values": {"refractive_index_at_long_wavelengths": 2.36, "electronic_permittivity": 5.59, "refractive_index_at_589_nm": 1.7, "refractive_index_at_589_nm_by_polarisation": {"nearly perpendicular to the bc plane": 1.5, "at 5° from c": 1.71, "along b": 2.13}, "birefringence_at_long_wavelengths": 0.255, "birefringence_at_589_nm": 0.626, "abbe_number": null, "onset_of_direct_absorption_at_1_per_μm_eV": 1.71, "onset_above_band_gap_eV": 0.14, "onset_of_direct_absorption_at_10_per_μm_eV": 1.87, "direct_absorption_at_589_nm_per_μm": 33, "efficiency_of_an_ideal_solar_cell_0.5_μm_thick_by_direct_absorption_percent": 18.6}, "structure": {"cell": {"a": 5.428, "b": 5.831, "c": 9.625, "beta": 124.66}, "sites": [["Y", "4e", 0.2217, 0.0675, 0.7454], ["Ca", "2a", 0, 0, 0], ["Rh", "2d", 0.5, 0, 0.5], ["O", "4e", 0.1445, 0.1768, 0.4404], ["O", "4e", 0.243, 0.7086, 0.4158], ["O", "4e", 0.4122, 0.0709, 0.2719]], "relaxed_in": "r²SCAN", "starting_structure": "a guess, made by putting other elements into a known structure and scaling its cell"}, "ground_state": {"method": "r²SCAN", "program": "dft", "energy_above_hull_meV_per_atom": 82, "magnetic_order": "ferromagnetic", "kind_of_order_is_decided_in_this_method": false}, "notes_on_the_results": {"notes": ["Every transition is moved up by 1.50 eV, which makes the least direct gap 1.68 eV, as in HSE06. The band gap in HSE06 is 1.57 eV, and without phonons nothing is absorbed between the two.", "The transition across r²SCAN's least direct gap, at the zone-boundary point k = (0.5, 0, −1), is forbidden or nearly so: its Kane energy 2|p|²/m is under 0.01 eV. No transition at that point up to 3.0 eV higher has a mean Kane energy of 1 eV.", "Some polarisation reaches 1 per μm at 1.69 eV, and at 1.84 eV all of them do, a spread of 0.15 eV. The first polarisation lies along b and the last at 9° from c, 90° apart.", "Up to 9 eV, the mean ε₂, smoothed, has 5 peaks, of which the lowest in energy and the most prominent are 8.6 at 2.0 eV, 2.0 at 3.7 eV, 5.6 at 6.7 eV and 5.8 at 8.4 eV.", "Light of 589 nm lies above the direct gap, so the index there is the real part of a complex one, which we haven't tested and which can change fast with the wavelength. The mean index doesn't rise from 656 nm to 486, where it is 4.14 and 1.79, so it has no Abbe number.", "Sunlight (AM1.5G) offers 26.5 mA/cm² above the band gap of 1.57 eV, of which a film 500 nm thick on a mirror, with no reflection at its front, absorbs 16.1 by direct transitions. With only the radiative loss of a perfect absorber with that gap, a film's efficiency would be 18.6%. That is as uncertain as the absorption near the edge.", "The shift exceeds the gap that it corrects, so the strength of the absorption near the edge is uncertain. Where that absorption is strong, the index is uncertain too, even at long wavelengths. In a magnet one shift for all transitions is crude, and those within an ion's own shell, which colour many such crystals, are missing.", "HSE06 can hold up moments and open a false gap in a compound of a 4d or 5d metal that is really a metal, as many ruthenates and molybdates are.", "The remaining notes are on the crystal's structure and ground state.", "The crystal's relaxation moved far from the starting structure.", "The magnetic order is undecided, since the lowest states are too close to rank with confidence.", "The gap depends on the order: in r²SCAN and on the same k-points, another state, with opposed spins and no net moment, has a gap of 0.28 eV.", "Without a U, the gap in r²SCAN of a compound with moments on an open d shell can be several times too narrow.", "The ground state leaves out spin–orbit coupling, which is strong on Rh, and can change or remove the moments, and with them the order and any gap."]}, "run_times": {"this_property": ["HSE06 single point with band energies (20 atoms, 36 k-points, bands at 9 k-points, spin-polarised): 97 s on 16 vCPUs (AMD EPYC).", "r²SCAN single point with independent-particle optics, 2 runs (20 atoms, 400 k-points, spin-polarised): 95 s (1 k-point for the optics, 64 empty bands) and 24 min (96 empty bands) on 16 vCPUs (AMD EPYC).", "Together these used 7.2 vCPU-hours."]}}